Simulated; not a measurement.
{"formula": "Sr4FeRh2O9", "space_group": "P321", "property": "magnetic ground state among collinear orders", "method": {"name": "r²SCAN+U (U = 2.5 eV on Fe)", "program": "dft", "known_error": "On oxides and halides with a U in our tests, it told rightly whether a magnet has a net moment or is an antiferromagnet in 158 of 184, missed measured ordered moments by 0.3 μB on average, and gave an order to 10 of 11 that really have none. Its competing phases and elements may have used any of our builds. Put on one zero, their energies agreed within 0.13 meV per atom in nine of ten, but about one magnetic run in fifty ended in another state."}, "notes": ["The moments are spins alone, and a site's is that within a sphere whose radius is about 0.4 of its atom's shortest bond. That holds only a third to three quarters of a 4d or 5d ion's spin.", "A label such as Fe1 counts that element's sites, in the structure's order."], "caution": "Some of these results are doubtful; see the notes after them.", "structure": {"cell": {"a": 9.639, "c": 8.008}, "sites": [["Sr", "3e", 0.3648, 0, 0], ["Sr", "3f", 0.3262, 0, 0.5], ["Sr", "6g", 0.0277, 0.6961, 0.7547], ["Fe", "1a", 0, 0, 0], ["Fe", "2d", "1/3", "2/3", 0.2357], ["Rh", "2c", 0, 0, 0.3389], ["Rh", "2d", "1/3", "2/3", 0.5719], ["Rh", "2d", "1/3", "2/3", 0.8945], ["O", "3f", 0.8366, 0, 0.5], ["O", "6g", 0.0064, 0.1612, 0.1771], ["O", "6g", 0.1563, 0.5099, 0.7346], ["O", "6g", 0.1826, 0.6834, 0.0545], ["O", "6g", 0.1905, 0.6887, 0.4103]], "relaxed_in": "r²SCAN+U (U = 2.5 eV on Fe)", "starting_structure": "a calculated one from the Materials Project"}, "values": {"magnetic_order": "ferrimagnetic", "kind_of_order_is_decided_in_this_method": false, "net_moment_μB_per_formula_unit": 2.0, "magnetisation_T": 0.11, "site_moments_μB": {"Fe1": 3.94, "Fe2": [3.92, -3.92], "Rh1": 0.34, "Rh2": [0.36, -0.36], "Rh3": [0.3, -0.3], "O1": 0.04, "O2": 0.13, "O3": [0.04, -0.04], "O4": [0.12, -0.12], "O5": [0.15, -0.15]}, "list_of_orders": [{"order": "the ground state's order (spins opposed in none of the Fe2–Rh2 pairs at 2.69 Å, none at 5.32 Å, all of the Rh2–Rh2 pairs at 5.68 Å and half of the Fe1–Fe2 pairs at 5.88 Å)", "energy_meV_per_magnetic_atom": -0.8}, {"order": "spins opposed in none of the Fe2–Rh2 pairs at 2.69 Å, none at 5.32 Å, 2/3 of the Rh2–Rh2 pairs at 5.68 Å and 1/3 of the Fe1–Fe2 pairs at 5.88 Å", "energy_meV_per_magnetic_atom": -0.5}, {"order": "spins opposed in none of the Fe2–Rh2 pairs at 2.69 Å, none at 5.32 Å, 2/3 of the Rh2–Rh2 pairs at 5.68 Å and 2/3 of the Fe1–Fe2 pairs at 5.88 Å", "energy_meV_per_magnetic_atom": -0.2}, {"order": "parallel spins", "energy_meV_per_magnetic_atom": 0}, {"order": "spins opposed in all of the Fe2–Rh2 pairs at 2.69 Å, none at 5.32 Å, none of the Rh2–Rh2 pairs at 5.68 Å and half of the Fe1–Fe2 pairs at 5.88 Å", "energy_meV_per_magnetic_atom": 12.5}]}, "ground_state": {"method": "r²SCAN+U", "program": "dft", "energy_above_hull_meV_per_atom": 0}, "notes_on_the_results": {"notes": ["By their coarse meshes of k-points, the list's energies can be several meV off.", "The magnetic order is undecided, since the lowest states are too close to rank with confidence. One of them has a net moment of 6.0 μB per formula unit, and the values are for another. Spins are parallel out to 5.32 Å, and opposed in all of the Rh2–Rh2 pairs at 5.68 Å and in all of the Fe2–Rh2 pairs at 5.77 Å. That leaves out the Rh atoms with smaller moments.", "This is the lowest state found from 22 collinear starts. The list's distances and energies, per magnetic atom, are from rougher runs with fewer k-points, on the structure relaxed from parallel spins. With the full k-points, and relaxed only where that promised a gain, this state lies 0.8 meV per magnetic atom below parallel spins. Relaxing this order promised next to no gain, so its structure is the one to which the parallel start relaxed. The list leaves out further states, from +1.0 up. The atoms that count as magnetic here are all of the Fe and 1/3 of the Rh.", "The electrons with a U may settle in several states, and this is the lowest that a search found in this cell.", "The crystal has moments on Rh, which has no U, and in our tests on such compounds the gap in r²SCAN+U was typically a third of HSE06's.", "The ground state leaves out spin–orbit coupling, which is strong on Rh, and can change or remove the moments, and with them the order and any gap."]}}